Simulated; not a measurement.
{"formula": "Zn2GeO4", "space_group": "P4_122", "property": "lattice thermal conductivity", "of": {"temperature_K": 600}, "method": {"name": "the phonons' Boltzmann equation with three-phonon, four-phonon and isotope scattering, and wave-like tunnelling between branches, on forces from r²SCAN", "program": "The DFT code, phono3py 4.13 and FourPhonon 1.3, with our own scripts for the force constants", "known_error": "In our test of r²SCAN near 300 K on 7 crystals with such strongly damped phonons, it was typically a factor of 1.4 from the measured value, and mostly too low."}, "notes": ["The crystal is taken as perfectly ordered, and any mixing of its elements on one kind of site, as in a solid solution, would usually lower the conductivity, and greatly if their masses differ widely.", "The conductivity is a mean over directions, for the perfect lattice as it is at 0 K, whether or not that survives to this temperature.", "The force constants were fitted to the forces in 50 randomly displaced supercells, with Born charges found by perturbation theory with r²SCAN.", "The strongest bonds set the cubic forces' share, which says little of a loosely held atom.", "The carriers' medians are weighted by the heat that each mode carries, and that of the free path needn't be the product of the other two. These medians follow whichever modes still carry the heat, so more scattering can raise them.", "Branches are counted from the lowest at each wavevector.", "The phonons' mesh has 245 wavevectors, and a listed mode's share of the heat is that of all its equivalent wavevectors together. The modes nearest Γ also stand for the longer waves that the mesh misses, so their shares, and those of the lowest frequencies, depend on the mesh.", "Tunnelling between branches is in the conductivity, and is left out of the shares of the heat and of the medians.", "An element's sites are numbered in the order in which the structure lists them.", "Wavevectors q are in the reciprocal axes of the conventional cell.", "The remaining notes are on the crystal's structure and ground state.", "The gap of an oxide of Zn, Cd, In or tetravalent Sn in r²SCAN is often half the real one."], "caution": "Some of these results are doubtful; see the notes after them.", "values": {"conductivity_W_per_m_K": 5.3, "conductivity_by_axis_W_per_m_K": {"a": 5.1, "b": 5.1, "c": 5.8}, "isotopically_pure_conductivity_W_per_m_K": 5.4, "conductivity_in_100_nm_grains_W_per_m_K": 3.4, "conductivity_by_axis_within_one_100_nm_grain_W_per_m_K": {"a": 3.3, "b": 3.3, "c": 3.6}, "frequency_below_which_heat_is_carried_in_100_nm_grains_cm-1": {"50%": 68, "90%": 177}, "percent_of_heat_by_the_lowest_three_branches_in_100_nm_grains": 79, "lattice_thermal_diffusivity_mm2_per_s": 1.4, "isochoric_heat_capacity_MJ_per_m3_K": 3.69, "heat_carriers": {"median_free_path_nm": 64, "median_speed_km_per_s": 3.6, "median_lifetime_ps": 13, "percent_of_heat_capacity_that_carries_half_the_heat": 0.26}, "frequency_below_which_heat_is_carried_cm-1": {"50%": 57, "90%": 106}, "percent_of_heat_by_frequency_cm-1": {"0 to 40": 28, "40 to 60": 26, "60 to 80": 18, "80 to 100": 16, "100 to 120": 3, "120 to 140": 2, "140 to 160": 1, "160 to 180": 1, "180 to 200": 1, "over 200": 5}, "percent_of_heat_by_branch": {"1": 28, "2": 34, "3": 26, "4": 2, "5": 1, "6": 0, "7 to 84": 9}, "modes_that_carry_the_most_heat": [{"branch": 2, "at": "q = (1/7, 0, 0)", "equivalent_wavevectors": 4, "frequency_cm-1": 33, "speed_km_per_s": 4.0, "lifetime_ps": 53, "percent_of_heat": 8.1}, {"branch": 3, "at": "q = (1/7, 0, 0)", "equivalent_wavevectors": 4, "frequency_cm-1": 57, "speed_km_per_s": 6.9, "lifetime_ps": 17, "percent_of_heat": 7.5}, {"branch": 3, "at": "q = (1/7, 0, 1/5)", "equivalent_wavevectors": 8, "frequency_cm-1": 81, "speed_km_per_s": 6.7, "lifetime_ps": 9.9, "percent_of_heat": 7.1}, {"branch": 2, "at": "q = (1/7, 0, 1/5)", "equivalent_wavevectors": 8, "frequency_cm-1": 40, "speed_km_per_s": 3.5, "lifetime_ps": 25, "percent_of_heat": 4.9}, {"branch": 1, "at": "q = (0, 0, 1/5)", "equivalent_wavevectors": 2, "frequency_cm-1": 32, "speed_km_per_s": 4.0, "lifetime_ps": 62, "percent_of_heat": 4.8}, {"branch": 2, "at": "q = (0, 0, 1/5)", "equivalent_wavevectors": 2, "frequency_cm-1": 34, "speed_km_per_s": 3.9, "lifetime_ps": 54, "percent_of_heat": 4.0}, {"branch": 3, "at": "q = (0, 0, 1/5)", "equivalent_wavevectors": 2, "frequency_cm-1": 50, "speed_km_per_s": 6.1, "lifetime_ps": 21, "percent_of_heat": 3.7}, {"branch": 1, "at": "q = (1/7, 1/7, 0)", "equivalent_wavevectors": 4, "frequency_cm-1": 46, "speed_km_per_s": 3.8, "lifetime_ps": 29, "percent_of_heat": 3.4}], "heat_capacity_weighted_anharmonic_linewidth_percent_of_frequency": 4.6, "cubic_forces_at_classical_thermal_displacements_percent_of_harmonic": 20, "four_phonon_percent_of_heat_carrying_phonons_scattering": 10, "tunnelling_percent_of_conductivity": 15}, "structure": {"cell": {"a": 5.935, "c": 8.256}, "sites": [["Zn", "4a", 0, 0.2427, 0], ["Zn", "4c", 0.2513, 0.2513, 0.375], ["Ge", "4b", 0.5, 0.2476, 0], ["O", "8d", 0.0326, 0.271, 0.7466], ["O", "8d", 0.2707, 0.4816, 0.9805]], "relaxed_in": "r²SCAN", "starting_structure": "a calculated one from the Open Quantum Materials Database"}, "ground_state": {"method": "r²SCAN", "program": "dft", "energy_above_hull_meV_per_atom": 0, "magnetic_order": "none"}, "notes_on_the_results": {"notes": ["The conductivity would be 10% higher without four-phonon scattering, and unchanged in the relaxation-time approximation.", "Our own correction for the longest sound waves, which phono3py's mesh samples poorly, gives 20% of the conductivity.", "The grains' walls are taken to scatter every phonon. The conductivity in grains includes 0.81 W/(m K) of tunnelling, which was calculated again with the walls' scattering added to the modes' widths. The values by axis within one grain include tunnelling.", "Tunnelling isn't calculated again for the mean values without four-phonon scattering and with one isotope of each element, but is held at 0.81 W/(m K).", "By the fitted force constants, the lowest optical mode at Γ is 110 cm⁻¹, with 60% of its kinetic energy on Zn (48% on Zn1 and 12% on Zn2), 27% on Ge and 13% on O; and the lowest mode of the waves that double the cell, at Z, is 76 cm⁻¹, moving the atoms mostly perpendicular to c, with 57% of its kinetic energy on Zn (31% on Zn1 and 26% on Zn2), 23% on Ge and 19% on O (11% on O1). A mode can be low because its atoms are heavy, so these shares needn't show which atom is held most loosely.", "At 600 K its phonons are strongly damped. Heat then also shifts their frequencies, which is left out, and can change the value by a third or more.", "A separate calculation of its harmonic spectrum, by frozen waves, found no imaginary mode at its own wavevectors."]}, "run_times": {"this_property": ["Drawing of randomly displaced supercells: 2 s on 4 vCPUs (AMD EPYC).", "r²SCAN single point, 54 runs: from 9 s (84 atoms, 4 k-points) to 45 s (140 atoms, 2×2×2 k-mesh) on 16 vCPUs (AMD EPYC), summing to 15 min.", "r²SCAN DFPT permittivity and Born charges with their ground state (28 atoms, 64 k-points, further k-points of its own for the field's response): 41 s on 16 vCPUs (AMD EPYC).", "phono3py and FourPhonon, phonon Boltzmann transport with three-phonon scattering and randomly sampled four-phonon processes, after a fit of force constants to given forces (28 atoms, 245 three-phonon q-points): 5.2 min on 16 vCPUs (Intel Xeon).", "Together these used 5.6 vCPU-hours."]}}